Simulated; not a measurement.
{"formula": "LaZn13", "space_group": "Fm-3c", "property": "Bader charges", "method": {"name": "r²SCAN, with Bader's analysis of the density", "program": "our DFT code", "known_error": "In our tests on over 100 crystals, our DFT code's and VASP's mean charges of an element differed by 0.01 e in the median, and by about 0.3 e at most, in perchlorates, where our DFT code's match a calculation with all the electrons."}, "notes": ["Sites are numbered by element in the order of the structure's list, and are given only where an element's atoms differ by 0.05 e or more.", "A Bader charge is not an oxidation state: in a salt it's usually smaller, and in an alloy it also counts how the atoms share the space.", "Our own script averages the atoms' charges, and gives any maximum of the density on a bond between two like atoms of a non-metal or metalloid to those atoms.", "Electrons between the atoms, as in an electride, count as an atom's unless the density has a maximum there."], "values": {"mean_charges_e": {"La": 1.51, "Zn": -0.12}, "charges_of_unlike_sites_e": {"Zn1": -0.16, "Zn2": -0.11}, "mean_basin_volumes_Å3": {"La": 23.7, "Zn": 15.0}}, "structure": {"cell": {"a": 12.05}, "sites": [["La", "8a", 0.25, 0.25, 0.25], ["Zn", "8b", 0, 0, 0], ["Zn", "96i", 0, 0.1206, 0.1785]], "relaxed_in": "r²SCAN", "starting_structure": "a calculated one from the Materials Project"}, "ground_state": {"method": "r²SCAN", "program": "our DFT code", "energy_above_hull_meV_per_atom": 0, "magnetic_order": "none"}, "run_times": {"this_property": ["Our DFT code, r²SCAN single point with Bader charges (28 atoms, 6×6×6 k-mesh): 18 s on 16 vCPUs (AMD EPYC)."]}}